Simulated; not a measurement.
{"formula": "InAs", "space_group": "P6_3mc", "property": "band gap", "method": {"name": "HSE06, without phonons or spin–orbit coupling, but for the values that name the coupling", "program": "dft"}, "notes": ["The change that spin–orbit coupling makes to the gap is from HSE06 made self-consistent with it.", "In our tests on 16 gaps under 4 eV, HSE06 with the coupling was 0.2 eV narrower than measured on average, and it can be 1 eV narrower in an ionic crystal."], "structure": {"cell": {"a": 4.291, "c": 7.054}, "sites": [["In", "2b", "1/3", "2/3", 0], ["As", "2b", "1/3", "2/3", 0.3742]], "relaxed_in": "r²SCAN+rVV10", "starting_structure": "a calculated one from the Open Quantum Materials Database"}, "values": {"band_gap_eV": 0.47, "gap_type": "direct", "valence_top_at": "Γ", "conduction_bottom_at": "Γ", "least_direct_gap_eV": 0.47, "band_gap_with_spin_orbit_eV": 0.34, "least_direct_gap_with_spin_orbit_eV": 0.34}, "measured": ["Measured on InAs (wurtzite, P63mc): band gap 0.48 eV (nanostructure, 10 K, polarized photocurrent spectroscopy).", "Measured on InAs (wurtzite, P63mc): band gap 0.44 eV (nanostructure, 300 K, polarized photocurrent spectroscopy)."], "ground_state": {"method": "r²SCAN+rVV10", "program": "dft", "energy_above_hull_meV_per_atom": 7, "band_gap_eV": 0.18, "magnetic_order": "none"}, "notes_on_the_results": {"notes": ["The remaining notes are on the crystal's structure and ground state.", "The crystal lies 7 meV per atom above another structure of this formula, a measured one (COD 1537448) in space group F-43m."], "on_the_method": {"known_error": "In our tests on 27 semiconductors to which it gave under 1 eV, HSE06 missed the measured gap by 0.2 eV on average."}}, "run_times": {"this_property": ["HSE06 single point (4 atoms, 196 k-points): 15 s on 16 vCPUs (AMD EPYC).", "HSE06 single point with band energies (4 atoms, 196 k-points, bands at 3 k-points): 19 s on 16 vCPUs (AMD EPYC).", "r²SCAN+SOC single point with band energies (4 atoms, 144 k-points, with a search for the band edges): 22 s on 16 vCPUs (AMD EPYC).", "HSE06+SOC single point (4 atoms, 196 k-points): 91 s on 16 vCPUs (AMD EPYC).", "HSE06+SOC single point with band energies, 2 runs (4 atoms, 196 k-points, bands at 3 k-points): 2.3 to 5.6 min each on 16 vCPUs.", "r²SCAN single point, 2 runs (4 atoms): 5 s (108 k-points) and 7 s (486 k-points) on 4 vCPUs (Intel Xeon).", "r²SCAN single point with band energies, 2 runs (4 atoms, 245 k-points): 11 s (bands at 3 k-points) and 19 s (bands at 112 k-points) on 4 vCPUs (Intel Xeon).", "Together these used 2.8 vCPU-hours."]}}